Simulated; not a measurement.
{"formula": "CsK2PdF6", "space_group": "P2_1/c", "property": "magnetic ground state among collinear orders", "method": {"name": "r²SCAN", "program": "dft", "known_error": "On insulators without a U in our tests, it told rightly whether a magnet has a net moment or is an antiferromagnet in 124 of 135, missed measured ordered moments by 0.4 μB on average, and gave an order to 9 of 22 that really have none. Its competing phases and elements may have used any of our builds. Put on one zero, their energies agreed within 0.13 meV per atom in nine of ten, but about one magnetic run in fifty ended in another state."}, "notes": ["The moments are spins alone, and a site's is that within a sphere whose radius is about 0.4 of its atom's shortest bond.", "A label such as F1 counts that element's sites, in the structure's order.", "This is the lowest state found from nine collinear starts."], "caution": "Some of these results are doubtful; see the notes after them.", "values": {"magnetic_order": "ferromagnetic", "kind_of_order_is_decided_in_this_method": false, "net_moment_μB_per_formula_unit": 1.0, "magnetisation_T": 0.061, "site_moments_μB": {"Pd": 0.61, "F1": 0.12}}, "structure": {"cell": {"a": 6.207, "b": 6.844, "c": 10.89, "beta": 124.34}, "sites": [["Cs", "2a", 0, 0, 0], ["K", "4e", 0.2299, 0.0222, 0.7277], ["Pd", "2d", 0.5, 0, 0.5], ["F", "4e", 0.1715, 0.1391, 0.3015], ["F", "4e", 0.2494, 0.6481, 0.0175], ["F", "4e", 0.482, 0.2116, 0.62]], "relaxed_in": "r²SCAN", "starting_structure": "a calculated one from the Alexandria database"}, "ground_state": {"method": "r²SCAN", "program": "dft", "energy_above_hull_meV_per_atom": 50}, "notes_on_the_results": {"notes": ["The lowest orders that were compared lie within 1 meV per magnetic atom of each other, so in this method the crystal would order only below about 10 K, if at all, unless other pairs of spins couple more strongly.", "Started from a learned potential's guess instead, DFT relaxes the crystal into another form, with space group P2_1/c and 18.99 Å³ per atom, which is 4 meV per atom lower. That form is ferromagnetic, with moments of up to 0.61 μB within atomic spheres.", "The magnetic order is undecided, since the lowest states are too close to rank with confidence. One of them has opposed spins and no net moment, and the values are for another.", "Without a U, the gap in r²SCAN of a compound with moments on an open d shell can be several times too narrow."]}}